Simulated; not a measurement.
{"fragment": "AlCl", "formula": "AlCl", "covered_by": "P*, 8 in the cell, or 7.9 a nm²", "face": "RhAl(110)", "about": "Part of a network of reactions for the thermal atomic layer deposition of RhAl on itself. The slab was cut from the crystal at rev-vdW-DF2's lattice (a = 2.990 Å), and is 6.4 Å thick, with its lowest 50% of atoms held and Al and Rh outermost. In rev-vdW-DF2 it had the lowest surface energy of 8 endings of 5 low-index faces that aren't polar, each in its smallest cell, at chemical potentials midway between those of the film's equilibria with its two neighbouring solids. In rev-vdW-DF2's tests of this slab with Cl, CO and an adatom, a finer k-mesh than the energies' moved an energy of adsorption by up to 0.04 eV (2.3%), a wider cell (where the site was the same) by 0.009 eV (0.5%), and more held layers by 0.06 eV (3.7%), where the percentages are of those energies' mean size.", "method": "Plane-wave PAW DFT in our DFT code. rev-vdW-DF2 made the structures and vibrations, from starts that learned potentials proposed, and r²SCAN+rVV10, optB88-vdW and RPBE are single points on those structures. optB88-vdW is close kin to rev-vdW-DF2, so their agreement shows little. RPBE has no dispersion, so it binds large fragments too weakly, to the slab and to each other. A star marks what is adsorbed. Energies are electronic, with no zero-point energy unless they say so. PET-MAD ran with D3 dispersion. The slab is Al32Rh32, with its lowest 32 atoms held, in a cell of 1.01 nm² by 22.5 Å, with a dipole correction. Its k-mesh is 2×2 shifted for structures and 3×3 for energies, which are extrapolated from a Gaussian smearing of 0.2 eV. Each energy had a search for lower electronic states. rev-vdW-DF2's also tested for a magnet, and the other methods have spin only where it found one. In a bond or a structure the slab's atoms are marked (s) and the layer's (l), and z is from the slab's highest atom under the layer alone. Atoms count as bonded within 1.22 times the sum of their covalent radii plus 0.1 Å, and hollows of different stacking aren't told apart. Wavenumbers are with the slab held still, so by the reduced mass the stretch of a bond to one of its atoms is too low, by up to about half where that atom is much the lighter. The layer is held still too, so the stretch of a heavy atom's bond to one of its light atoms can be several times too low. The layer serves as the surface. Its atoms stay near their places in the lowest arrangement found in which all touch the slab, and none of the slab's moves by over about 1.8 Å. Each energy is taken against that layer alone. Whatever the equation names is added to the whole layer. Whether such a layer would form, or last at a process's temperature, isn't tested here.", "the_layer_alone_in_rev-vdW-DF2": {"copies_by_their_bonds": {"P to 2 Al and 1 Rh": 4, "P to 1 Al and 1 Rh": 4}, "contacts_of_bonding_length_between_copies": {"P–P": 8}}, "known_errors": ["Against 9 binding energies of H, O and small molecules on Ru, Rh and Ir, derived from measurements, the mean absolute error was 0.33 eV (29% of the mean size) in rev-vdW-DF2, 0.49 (43%) in r²SCAN+rVV10, 0.33 (29%) in optB88-vdW and 0.29 (25%) in RPBE. In rev-vdW-DF2, all of them were too strong. RPBE's error is mostly that of NH₃ and two alkanes, which it binds too weakly or not at all. In rev-vdW-DF2, 7 differences between them of over 0.2 eV (0.61 on average) were 25% off, and 100% had the right sign. So rev-vdW-DF2 missed our pass mark (0.2 eV and 25%, with differences under 50% off and 85% right in sign). Trends between faces are barely tested. No measured case had a halogen, a precursor or a large ligand, or was on Mo or a compound.", "In all 26 whole reactions that were checked against tabulated enthalpies (of metal halides, carbonyls and RuO₄), all four methods put the way from the gaseous precursor to the film too far uphill, by a mean 1.6 to 1.9 eV a molecule (47% to 57% of the mean size). Their spread doesn't show this error, and how it's shared among the steps is unknown.", "That check is of clean faces. Among spectators only two values were checked, water's binding among O on Ru and CO's barrier to burning among O on Rh (with 0.44 of a layer, against the measured 0.5), and the mean absolute error was 0.18 eV (20% of the mean size) in rev-vdW-DF2, 0.33 (37%) in r²SCAN+rVV10, 0.18 (21%) in optB88-vdW and 0.27 (30%) in RPBE. These are too few for a pass.", "A lower arrangement may exist. A fragment that is no step's reactant has seldom had such a start.", "Of 161 random states and tops on covered faces, a search twice as long from another seed found one lower by over 0.1 eV for 29 (18%), by 1.12 eV at most, and only a higher one for 25. It found one for 1 of the 2 that had none.", "In 14 random cases with no spin in the narrower cells, VASP's r²SCAN+rVV10 gave the saddles' heights over their two ends within 0.008 eV of this program's on average (1.0% of their mean size), and 0.04 eV at worst."], "search": "The learned potential PET-MAD relaxed 40 starts, and then 16 changes to the lowest. Another learned potential relaxed the lowest again, with more starts. DFT relaxed 2 of the proposed structures.", "reaction": "AlCl(g) → AlCl*", "its_energy_eV": {"covered": {"rev-vdW-DF2": -2.19, "r²SCAN+rVV10": -2.63, "optB88-vdW": -2.13, "RPBE": -1.59, "range": "1.04 eV, 49% of their mean size (0.50 eV without RPBE)", "signs": "agree"}, "clean": {"rev-vdW-DF2": -3.03, "r²SCAN+rVV10": -3.56, "optB88-vdW": -2.96, "RPBE": -2.67}}, "rise_from_the_clean_face_eV": {"rev-vdW-DF2": 0.85, "r²SCAN+rVV10": 0.93, "optB88-vdW": 0.83, "RPBE": 1.08, "range": "0.25 eV, 27% of their mean size (0.10 eV without RPBE)", "signs": "agree"}, "in_rev-vdW-DF2": {"bonded": "Al to 2 Al and 2 P and 2 Rh", "bonded_on_the_clean_face": "Al to 2 Al and 2 Rh", "bonds_to_the_slab_Å": {"Al1–P(l)": [2.41, 2.41], "Al1–Rh(s)": [2.59, 2.59], "Al1–Al(s)": [2.86, 3.14]}, "own_bonds_Å": {"Al1–Cl2": 2.14}, "bader_charge_e": 1.25, "bader_charges_e": {"Al1": 2.06, "Cl2": -0.81}, "work_function_eV": {"the_layer_alone": 5.03, "with_it": 5.33}, "wavenumbers_cm-1": "68 69 167 232 288 494", "structure_Å": "Al1 0.00 0.00 2.03; Cl2 -1.37 0.97 3.36; Al(s) -1.62 1.14 -0.03; Al(s) 1.88 -1.33 -0.11; Rh(s) -0.74 -1.29 -0.09; Rh(s) 0.97 1.13 -0.09; P(l) 2.29 0.74 2.07; P(l) 0.07 -2.41 2.07"}, "notes_on_the_results": {"doubts": ["AlCl* moves an atom of the slab or the layer by 1.15 Å, so it doesn't simply lie on the face as that was cut."]}, "run_times": ["a search for a fragment's layers with the learned potential PET-MAD (82 atoms): 1,605 s on 16 vCPUs (AMD EPYC).", "anneals by molecular dynamics, and relaxations with a learned potential, and not DFT (72 atoms): 125 s on one shared H100.", "relaxations with a learned potential, and not DFT, 2 runs (72 to 74 atoms): 2 to 4 s each on one shared H100.", "rev-vdW-DF2 relaxation of a slab in our DFT code, 7 runs (72 to 74 atoms): 35 to 104 s each on 16 vCPUs (AMD EPYC, Intel Xeon).", "rev-vdW-DF2 single point on a slab in our DFT code, with a search for lower electronic states, 5 runs (72 to 74 atoms): 21 to 313 s each on 16 vCPUs (AMD EPYC, Intel Xeon).", "a search for a fragment's poses with the learned potential PET-MAD (74 atoms): 110 s on 16 vCPUs (AMD EPYC).", "r²SCAN+rVV10 single point on a slab in our DFT code, with a search for lower electronic states, 3 runs (72 to 74 atoms): 76 to 107 s each on 16 vCPUs (AMD EPYC).", "optB88-vdW single point on a slab in our DFT code, with a search for lower electronic states, 3 runs (72 to 74 atoms): 28 to 33 s each on 16 vCPUs (AMD EPYC).", "RPBE single point on a slab in our DFT code, with a search for lower electronic states, 3 runs (72 to 74 atoms): 19 to 30 s each on 16 vCPUs (AMD EPYC, Intel Xeon).", "rev-vdW-DF2 force constants of an adsorbate by finite differences in our DFT code (74 atoms): 176 s on 16 vCPUs (Intel Xeon)."]}